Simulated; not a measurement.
{"formula": "WCo3", "space_group": "I4/mmm", "property": "plasma frequency and Fermi velocity", "method": {"name": "r²SCAN", "program": "The DFT code and BoltzTraP2 26.3.1", "known_error": "In our tests on 28 metals, its plasma frequencies missed the measured ones by 13% in the median and were mostly too high, most of all in the magnets Fe and FeSn, at 1.7 and 2.6 times the measured."}, "notes": ["BoltzTraP2 interpolated the bands from 300 irreducible k-points. The sums over the Fermi surface are at 300 K, without spin–orbit coupling. The plasma frequency is Drude's, unscreened. All electrons are taken to have one mean free path λ, which isn't calculated. Correlations that make electrons heavier are left out.", "These are the figures of the magnetic order that is given, and can change much with that order.", "The remaining notes are on the crystal's structure and ground state.", "r²SCAN puts the magnetic metals Cr, Fe and Co too low in energy beside many of their compounds, so one that has been made can seem unstable, most of all where that element is among its competing phases.", "r²SCAN can give a metal moments that are too large, or that the real one lacks, and can choose the wrong order."], "values": {"plasma_frequency_eV": 3.45, "rms_fermi_velocity_1e5_m_per_s": 3.16, "resistivity_times_mean_free_path_1e-16_ohm_m2": 15.0, "lowest_plasma_frequency_eV": 2.1, "highest_plasma_frequency_eV": 3.95, "resistivity_times_mean_free_path_along_best_axis_1e-16_ohm_m2": 11.7, "resistivity_times_mean_free_path_along_worst_axis_1e-16_ohm_m2": 34.7}, "structure": {"cell": {"a": 3.592, "c": 14.222}, "sites": [["W", "4e", 0, 0, 0.1262], ["Co", "4c", 0, 0.5, 0], ["Co", "4d", 0, 0.5, 0.25], ["Co", "4e", 0, 0, 0.3779]], "relaxed_in": "r²SCAN", "starting_structure": "a calculated one from the Alexandria database"}, "ground_state": {"method": "r²SCAN", "program": "dft", "energy_above_hull_meV_per_atom": 140, "magnetic_order": "antiferromagnetic"}, "notes_on_the_results": {"notes": ["The plasma frequency is 3.95 eV in the ab plane and 2.10 along c, with a root mean square of 3.45. On their own k-mesh, these sums have 0.52 states per eV and atom at the Fermi level.", "The resistivity times λ is 11.7 × 10⁻¹⁶ Ω m² in the ab plane and 34.7 along c, with a harmonic mean of 15.0.", "The remaining notes are on the crystal's structure and ground state.", "Another structure of this formula, a measured one (COD 1524836) in space group P6_3/mmc, lies 52 meV per atom below the crystal."]}, "run_times": {"this_property": ["r²SCAN single point with band energies, 5 runs (16 atoms, 512 k-points, spin-polarised): from 28 s (bands at 56 k-points) to 65 s (bands at 320 k-points) on 16 vCPUs (AMD EPYC), summing to 3.7 min.", "BoltzTraP2, band interpolation and Boltzmann transport, 3 runs (16 atoms, 32 bands): from 6 s (56 irreducible k-points) to 8 s (300 irreducible k-points) on 4 vCPUs (Intel Xeon), summing to 21 s.", "Together these used 61 vCPU-minutes."]}}